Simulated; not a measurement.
{"formula": "Pb2CdO2Br2", "space_group": "C2/m", "property": "effective masses", "method": {"name": "r²SCAN+rVV10 without spin–orbit coupling or phonons, as the bare bands' conductivity masses, averaged over each edge's carriers at 300 K", "program": "The DFT code and BoltzTraP2 26.3.1", "known_error": "Without spin–orbit coupling, masses in compounds of Tl, Pb, Bi, Po or At can be far off, and in our tests on two lead chalcogenides were about four times the measured ones or more."}, "notes": ["The layers lie in the ab plane.", "A carrier's mass is the harmonic mean over directions.", "The distance to the next band is the least at one k-point, among the states within 0.1 eV of the edge.", "Spin–orbit coupling on its heavy atoms can change the masses markedly.", "Coordinates of k are in the reciprocal axes of the conventional cell.", "The remaining notes are on the crystal's structure and ground state.", "The gap in r²SCAN+rVV10 is typically 20 to 30% too narrow, by our tests.", "With spin–orbit coupling a gap in r²SCAN+rVV10 is usually too narrow, so it needn't be nearer the real one than the gap without."], "structure": {"cell": {"a": 12.37, "b": 3.88, "c": 7.968, "beta": 123.25}, "sites": [["Pb", "4i", 0.1864, 0, 0.7704], ["Cd", "2a", 0, 0, 0], ["O", "4i", 0.1935, 0, 0.0651], ["Br", "4i", 0.4292, 0, 0.6914]], "relaxed_in": "r²SCAN+rVV10", "starting_structure": "a calculated one, made by putting other elements into a structure from the Materials Project or the Crystallography Open Database and relaxing it with the learned potential PET-OMat"}, "values": {"electron_mass_mₑ": 0.46, "electron_masses_by_direction_mₑ": {"at 7° from a": 0.29, "along b": 0.4, "at 7° from the normal to the ab plane": 1.8}, "electron_mass_within_layers_mₑ": 0.34, "electron_density_of_states_mass_mₑ": 0.82, "effective_density_of_conduction_states_at_300_K_per_cm3": 1.8e+19, "conduction_bottom_at": "near k = (1.05, 0, −0.38)", "distance_to_the_next_conduction_band_eV": 0.56, "hole_mass_mₑ": 1.2, "hole_masses_by_direction_mₑ": {"at 7° from the normal to the bc plane": 1.1, "along b": 1.2, "at 7° from c": 1.4}, "hole_mass_within_layers_mₑ": 1.2, "hole_density_of_states_mass_mₑ": 1.2, "effective_density_of_valence_states_at_300_K_per_cm3": 3.2e+19, "valence_top_at": "zone-boundary point k = (1, 0, 0)", "distance_to_the_next_valence_band_eV": 0.69}, "ground_state": {"method": "r²SCAN+rVV10", "program": "dft", "energy_above_hull_meV_per_atom": 0, "magnetic_order": "none"}, "run_times": {"this_property": ["r²SCAN+rVV10 single point with band energies, 2 runs (7 atoms, 60 k-points): 8 s (bands at 1 k-point) and 11 s (bands at 112 k-points) on 4 vCPUs.", "r²SCAN+rVV10 single point with band energies, 4 runs (7 atoms, 60 k-points): from 4 s (bands at 251 k-points) to 12 s (bands at 320 k-points) on 16 vCPUs, summing to 33 s.", "BoltzTraP2, band interpolation and Boltzmann transport (7 atoms, 3 bands, 588 irreducible k-points): 7 s on 4 vCPUs (Intel Xeon).", "Together these used 11 vCPU-minutes."]}}